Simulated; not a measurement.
{"subject": "InSb with Bi on 6.25% of the Sb sites (9.0×10²⁰ cm⁻³)", "series": ["Dopants on 6.25% of the Sb sites of InSb (9.0×10²⁰ cm⁻³)", "Bi on Sb in InSb"], "host": {"name": "InSb", "space_group": "F-43m", "conventional_vectors_ang": {"a": [6.521, 0.0, 0.0], "b": [0.0, 6.521, 0.0], "c": [0.0, 0.0, 6.521]}, "about": "Its lattice was relaxed beforehand in our DFT code, with r²SCAN+rVV10.", "conduction_edge_at": "Γ", "valence_edge_at": "Γ"}, "cell": {"about": "One neutral dopant in a periodic cell with the undoped lattice, so the dopants form an ordered array, all of them substitutional, with no pairs, clusters or compensating defects. It doesn't show whether so much can be dissolved, or how much of it would be active in a real sample. In particular, one neutral dopant can't form a negative DX centre by taking another's electron.", "formula": "In16Sb15Bi", "nearest_dopants_apart_ang": 11.3, "vectors_ang": [[-6.521, 6.521, 6.521], [6.521, -6.521, 6.521], [6.521, 6.521, -6.521]]}, "structure": {"method": "r²SCAN in VASP 6.6.1 (our patched build), on a k-mesh of 3×3×3, through Γ, with our own optimiser. PBEsol first relaxed 6 starts with no symmetry in a cell of 64 atoms: the dopant on its site, with its neighbours moved out or in, with a bond broken in either of two ways, and shaken. r²SCAN then relaxed the lowest few there, each with the symmetry that it nearly had, and the best once more with no symmetry and a bond stretched. The lowest, and up to three others that might be lower at this concentration, were then relaxed in this cell. A form with less symmetry is taken only if it's lower by about 0.03 eV. In r²SCAN, a dopant whose valence differs from the replaced atom's began with a moment, and unless one is given lost it, or was lower without it. A hybrid's own relaxation, which wasn't run, might trap a carrier that this leaves free.", "site": "Sb site, beside 4 In", "point_group": "-43m", "keeps_the_site's_symmetry": true, "dopant's_move_ang": 0.0, "bonds_ang": ["In 2.878", "In 2.878", "In 2.878", "In 2.878"], "the_replaced_atom's_bonds_ang": ["In 2.824", "In 2.824", "In 2.824", "In 2.824"], "atoms_near_the_dopant_ang": ["Bi 0.000 0.000 0.000", "In -1.662 -1.662 -1.662", "In 1.662 1.662 -1.662", "In 1.662 -1.662 1.662", "In -1.662 1.662 1.662"]}, "lattice_strain": {"method": "r²SCAN in VASP 6.6.1 (our patched build): the doped cell's stress, less the undoped cell's and corrected for the plane waves' cutoff and the forces left on its atoms, over the host's stiffness. This is the strain that would free the cell, to first order, averaged over the dopant's orientations. It includes the free carriers' own effect. The bands below are at the undoped lattice, and the gap's further change is the undoped host's under this strain, in r²SCAN.", "known_error": "Against measured lattices, for 17 dopants in Si, Ge, diamond, GaAs, GaSb and two oxides, the median error in the strain over the dopants' density was 0.25 Å³, or 9%, with every sign right, which passed our check. In those oxides, Nb's in SrTiO₃ was 1% too large, and Sn's in In₂O₃ 37% too small. It has no layered host.", "mean_linear_strain_percent": 0.184, "linear_strain_over_the_dopants'_density_ang3": 2.04, "gap's_further_change_eV": -0.034}, "bands": {"method": "Each method is a self-consistent run in VASP 6.6.1 (our patched build) on the structure above, with a Gaussian smearing of 0.08 eV and no spin–orbit coupling. Our own script unfolds its orbitals by projecting them on the host's Bloch states. A doped cell's band edge is where most of the weight of the host's edge state has gone, so the dopant's own states may lie in the gap beyond it. Where the dopant splits degenerate states, an edge or valley is the mean of those that fold onto one k-point of the cell. Changes are from the same cell with no dopant, and an edge's own shift is against the mean potential at the cores of the host's atoms beyond the dopant's neighbours. A share on an atom is that of the weight within all the atoms' spheres. Carriers count as free where over half of their orbital (or 35%, if that gives a whole number of them) lies on the host's few states nearest the edge, or nearly all on its nearest dozen, and the edge itself holds some. Two filled orbitals that share one such state evenly count as one. The plane waves reach 330 eV, with the PAW files Bi_d_GW, In_d_GW and Sb_GW. The array folds host states near the conduction edge onto each other, and the dopant's self-consistent potential mixes them. The scattering potential is the root-mean-square matrix element between those that first become nearly level, about 0.72 eV from the edge and 0.96 Å⁻¹ apart, times the cell's volume. Where a second band is nearly level at the same wavevector, the mean includes the element with it too, which may be zero by symmetry. In the Born approximation the rate of scattering between them goes as its square. It isn't a mobility, and says nothing of scattering between other states. It's left out where the dopant mixes them strongly with further levels.", "known_error": "For 11 isovalent dopants in tetrahedral hosts and In₂O₃, HSE06's change of gap, with the lattice free, always had the measured sign, and a median error of 0.02 eV, or 18% (15 to 34% in the meta-GGAs). It missed our check on the differences between one host's dopants. In our tests on F in ZnO and Al in Si, a cutoff of 620 eV with finer grids moved the meta-GGAs' change of gap, Fermi level and mass by at most 1%. For Al in 54 atoms of Si, a finer k-mesh moved HSE06's by 3%, 1% and under 1%. The array's shape matters. For 147 dopants in two shapes of cell, scaled to one concentration, r²SCAN's change of gap differed by a median of 0.012 eV (28% of it), and for one in ten by over 0.04 eV, or more than its own size. ", "HSE06, a screened hybrid": {"k_mesh": "2×2×2, shifted off Γ", "spin": "It was run without spin.", "outcome": "It gives no free carriers.", "undoped_gap_eV": 0.315, "gap_change_eV": -0.084, "conduction_edge": {"shift_eV": -0.051, "weight_kept_percent": 99, "on_the_dopant_percent": 2.9}, "valence_edge": {"shift_eV": 0.033, "weight_kept_percent": 99, "on_the_dopant_percent": 5.1}, "gap_between_the_cell's_filled_and_empty_bands_at_the_k_points_run_eV": 0.231, "conduction_band_at_the_level_that_one_electron_for_each_dopant_would_reach": {"slope_over_the_undoped_band's": 1.02, "at_each_pair_of_k_points": [1.02, 1.02], "with_only_the_seven_nearest_put_down_to_the_array": 1.01, "with_the_array's_own_slowing": 1.01, "weight_kept_percent": 98, "on_the_dopant_percent": 3.1, "mostly_in_its_shell": "s", "on_the_replaced_atom_when_undoped_percent": 3.0}, "scattering_potential_for_electrons_eV_ang3": 29.0}, "r²SCAN, a meta-GGA": {"k_mesh": "6×6×6, shifted off Γ", "spin": "It was run without spin.", "outcome": "It gives no free carriers.", "gap_change_eV": -0.079, "conduction_edge": {"shift_eV": -0.049, "weight_kept_percent": 99, "on_the_dopant_percent": 2.6}, "valence_edge": {"shift_eV": 0.03, "weight_kept_percent": 99, "on_the_dopant_percent": 5.1}, "conduction_band_at_the_level_that_one_electron_for_each_dopant_would_reach": {"slope_over_the_undoped_band's": 1.01, "at_each_pair_of_k_points": [1.01, 1.01], "with_only_the_seven_nearest_put_down_to_the_array": 1.01, "with_the_array's_own_slowing": 1.01, "weight_kept_percent": 98, "on_the_dopant_percent": 2.9, "mostly_in_its_shell": "s", "on_the_replaced_atom_when_undoped_percent": 2.9}, "scattering_potential_for_electrons_eV_ang3": 28.0}, "TASK, a meta-GGA made for band gaps": {"k_mesh": "6×6×6, shifted off Γ", "spin": "It was run without spin.", "outcome": "It gives no free carriers.", "gap_change_eV": -0.092, "conduction_edge": {"shift_eV": -0.058, "weight_kept_percent": 99, "on_the_dopant_percent": 3.1}, "valence_edge": {"shift_eV": 0.034, "weight_kept_percent": 99, "on_the_dopant_percent": 5.4}, "conduction_band_at_the_level_that_one_electron_for_each_dopant_would_reach": {"slope_over_the_undoped_band's": 1.01, "at_each_pair_of_k_points": [1.01, 1.01], "with_only_the_seven_nearest_put_down_to_the_array": 1.01, "with_the_array's_own_slowing": 1.0, "weight_kept_percent": 98, "on_the_dopant_percent": 3.4, "mostly_in_its_shell": "s", "on_the_replaced_atom_when_undoped_percent": 3.3}, "scattering_potential_for_electrons_eV_ang3": 33.0}, "LAK, a meta-GGA made for gaps and bonding": {"k_mesh": "6×6×6, shifted off Γ", "spin": "It was run without spin.", "outcome": "It gives no free carriers.", "gap_change_eV": -0.095, "conduction_edge": {"shift_eV": -0.06, "weight_kept_percent": 99, "on_the_dopant_percent": 3.0}, "valence_edge": {"shift_eV": 0.035, "weight_kept_percent": 99, "on_the_dopant_percent": 5.3}, "conduction_band_at_the_level_that_one_electron_for_each_dopant_would_reach": {"slope_over_the_undoped_band's": 1.01, "at_each_pair_of_k_points": [1.01, 1.01], "with_only_the_seven_nearest_put_down_to_the_array": 1.01, "with_the_array's_own_slowing": 1.0, "weight_kept_percent": 98, "on_the_dopant_percent": 3.3, "mostly_in_its_shell": "s", "on_the_replaced_atom_when_undoped_percent": 3.1}, "scattering_potential_for_electrons_eV_ang3": 33.0}}, "run_times": ["PBEsol relaxation of a doped cell in VASP, 6 runs (64 atoms): 219 to 502 s each on 8 vCPUs (AMD EPYC).", "r²SCAN relaxation of a doped cell in VASP, 2 runs (64 atoms): 198 to 2,443 s each on 32 vCPUs (AMD EPYC).", "r²SCAN relaxation of a doped cell in VASP (32 atoms): 554 s on 8 vCPUs (AMD EPYC).", "r²SCAN stress of the doped cell in VASP (32 atoms): 897 s on 16 vCPUs (AMD EPYC).", "r²SCAN stress of the undoped cell in VASP (32 atoms): 1,117 s on 16 vCPUs (AMD EPYC).", "r²SCAN bands of the doped cell in VASP (32 atoms): 767 s on 16 vCPUs (AMD EPYC).", "r²SCAN bands of the undoped cell in VASP (32 atoms): 851 s on 16 vCPUs (AMD EPYC).", "TASK bands of the doped cell in VASP (32 atoms): 1,105 s on 16 vCPUs (AMD EPYC).", "TASK bands of the undoped cell in VASP (32 atoms): 897 s on 16 vCPUs (AMD EPYC).", "LAK bands of the doped cell in VASP (32 atoms): 1,107 s on 16 vCPUs (AMD EPYC).", "LAK bands of the undoped cell in VASP (32 atoms): 1,055 s on 16 vCPUs (AMD EPYC).", "HSE06 bands of the doped cell in VASP (32 atoms): 1,714 s on 32 vCPUs (AMD EPYC).", "HSE06 bands of the undoped cell in VASP (32 atoms): 1,441 s on 32 vCPUs (Intel Xeon)."]}